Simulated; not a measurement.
{"formula": "Li2CuSb", "space_group": "F-43m", "property": "refractive index and optical absorption", "method": {"name": "r²SCAN by independent particles, moved to HSE06's gap, without excitons, local fields, phonons or spin–orbit coupling", "program": "dft", "known_error": "In our tests on 54 crystals with direct gaps over 1.2 eV, it missed the refractive index measured below the gap by 3% on average, while Abbe numbers were about a quarter too high, and absorption near the edge was often only half the measured."}, "notes": ["The onsets share the error of HSE06's gap. In our tests on 80 compounds of Cu or Ag, HSE06 missed the measured gap by 0.35 eV on average, and was usually too narrow.", "The remaining notes are on the crystal's structure and ground state.", "A real form can lie above another if it is made at high pressure or temperature. DFT can also misrank two forms, as r²SCAN puts rutile above anatase, and hcp Co above bcc.", "With spin–orbit coupling a gap in r²SCAN is usually too narrow, so it needn't be nearer the real one than the gap without."], "caution": "Some of these results are doubtful; see the notes after them.", "values": {"refractive_index_at_long_wavelengths": 3.64, "electronic_permittivity": 13.2, "refractive_index_at_589_nm": 5.12, "abbe_number": null, "onset_of_direct_absorption_at_1_per_μm_eV": 1.89, "onset_above_band_gap_eV": 0.95, "onset_of_direct_absorption_at_10_per_μm_eV": 2.06, "direct_absorption_at_589_nm_per_μm": 15, "efficiency_of_an_ideal_solar_cell_0.5_μm_thick_by_direct_absorption_percent": 10.0}, "structure": {"cell": {"a": 6.297}, "sites": [["Li", "4a", 0, 0, 0], ["Li", "4c", 0.25, 0.25, 0.25], ["Cu", "4b", 0.5, 0.5, 0.5], ["Sb", "4d", 0.75, 0.75, 0.75]], "relaxed_in": "r²SCAN", "starting_structure": "a calculated one from the Materials Project"}, "ground_state": {"method": "r²SCAN", "program": "dft", "energy_above_hull_meV_per_atom": 33, "magnetic_order": "none"}, "notes_on_the_results": {"notes": ["Every transition is moved up by 0.42 eV, which makes the least direct gap 1.86 eV, as in HSE06. The band gap in HSE06 is 0.94 eV, and without phonons nothing is absorbed between the two.", "The transition across r²SCAN's least direct gap, at Γ, is allowed: its Kane energy 2|p|²/m is 10 eV, as a mean over polarisations. That is summed over the 3 transitions within about 0.03 eV of the lowest.", "Up to 9 eV, the mean ε₂, smoothed, has peaks of 25 at 3.7 eV and 11 at 6.0 eV.", "Light of 589 nm lies above the direct gap, so the index there is the real part of a complex one, which we haven't tested and which can change fast with the wavelength. The index rises by 0.1488 from 656 to 486 nm, for an Abbe number of 27.7, which doesn't count, since the crystal absorbs at or near those wavelengths.", "Sunlight (AM1.5G) offers 51.4 mA/cm² above the band gap of 0.94 eV, of which a film 500 nm thick on a mirror, with no reflection at its front, absorbs 17.3. With only the radiative loss of a perfect absorber with that gap, a film's efficiency would be 10.0%. That counts only direct absorption. With so indirect a gap a real film also absorbs with a phonon's help, as silicon does, and could be far more efficient.", "Spin–orbit coupling, which is left out, narrows the least direct gap by 0.20 eV, and may move the onsets by as much.", "The remaining notes are on the crystal's structure and ground state.", "Another structure of this formula, one built by analogy with a form of Li₂CuAs, in space group P6_3/mmc, lies 7 meV per atom below the crystal.", "Without spin–orbit coupling, a narrow gap in r²SCAN of a compound of Sb, Te, Hg or Tl can be too wide as well as too narrow."]}, "run_times": {"this_property": ["HSE06 single point with band energies (4 atoms, 6×6×6 k-mesh, bands at 1 k-point): 7 s on 16 vCPUs (AMD EPYC).", "r²SCAN single point with independent-particle optics, 2 runs (4 atoms, 8×8×8 k-mesh): 7 s (1 k-point for the optics, 7 empty bands) and 15 s (14 empty bands) on 4 vCPUs (Intel Xeon).", "Together these used 3.3 vCPU-minutes."]}}